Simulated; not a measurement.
{"formula": "Ba2PdAu4Ge3", "space_group": "P-4m2", "property": "relaxed structure and formation energy", "method": {"name": "r²SCAN", "program": "our DFT code", "known_error": "On alloys and other crystals with few anions or none in our tests, it missed measured formation enthalpies by 0.05 eV per atom and volumes by 1.5% on average. Its competing phases and elements may have used any of our builds. Put on one zero, their energies agreed within 0.13 meV per atom in nine of ten, but about one magnetic run in fifty ended in another state."}, "notes": ["A learned potential took the relaxation's first steps, and DFT finished it. No distortion of lower symmetry was looked for, except any that an order of spins or orbitals brings, so the crystal may be unstable against one.", "The values with spin–orbit coupling rest on a further run, with no atom moved. All the others leave it out. In our tests on six compounds, our DFT code and VASP differed by 0.01 eV per atom on average in the coupling's effect on the formation energy.", "The hull is built from a list of measured and predicted phases of these elements, in the same method. Most of those were relaxed by a learned potential and then loosely by DFT, which in a few left the potential's cell as it was.", "In our tests the cohesive energies of 22 transition metals missed by 0.4 eV per atom on average, and a compound carries its elements' errors in proportion.", "The states at the Fermi level are averaged over about 0.1 eV.", "A label such as Au1 counts that element's sites, in the structure's order.", "The formation energy is relative to bcc Ba, fcc Pd (ferromagnetic in r²SCAN, unlike the real metal; the moments lower that metal by about 10 meV per Pd atom), fcc Au and diamond Ge.", "Our list of phases has no other structure of this formula, so none was compared."], "values": {"formation_energy_eV_per_atom": -0.514, "energy_above_hull_meV_per_atom": 91, "cohesive_energy_eV_per_atom": 3.86, "band_gap_eV": 0.0, "states_at_fermi_level_per_eV_per_atom": 0.47, "unenhanced_sommerfeld_coefficient_mJ_per_K2_per_mol_of_atoms": 1.12, "density_g_per_cm3": 10.16, "volume_Å3_per_atom": 22.68, "magnetic_order": "none", "formation_energy_with_spin_orbit_eV_per_atom": -0.525, "band_gap_with_spin_orbit_eV": 0.0, "states_at_fermi_level_with_spin_orbit_per_eV_per_atom": 0.46, "dimensions_of_bonding": 3, "is_polar": false, "nearest_neighbours_Å": {"Au–Ge": 2.59, "Pd–Au": 2.7, "Ba–Pd": 3.46}, "neighbours": {"Ba": "2 Pd at 3.46 Å, 6 Ge (2 at 3.46 and 4 at 3.57 Å) and 8 Au (4 at 3.49 and 4 at 3.56 Å) [1 more Ge at 4.00 Å]", "Pd": "4 Au at 2.70 Å, 4 Ge at 3.28 Å and 4 Ba at 3.46 Å", "Au1 and Au2": "4 Ge at 2.66 Å, 4 Au at 3.28 Å and 4 Ba at 3.56 Å", "Au3": "3 Ge (1 at 2.59 and 2 at 2.70 Å), 2 Pd at 2.70 Å and 4 Ba at 3.49 Å", "Ge1": "4 Au at 2.70 Å, 4 Pd at 3.28 Å and 4 Ba at 3.46 Å [distorted cuboctahedron]", "Ge2": "5 Au (1 at 2.59 and 4 at 2.66 Å) and 4 Ba at 3.57 Å [1 more Ba at 4.00 Å]"}, "lowest_mixture_of_other_formulas": [{"formula": "BaAu3Ge", "space_group": "P4/nmm", "share_of_atoms": 0.667, "formation_energy_eV_per_atom": -0.582, "structure_is_by_analogy": true}, {"formula": "BaPd2Ge2", "space_group": "Cmcm", "share_of_atoms": 0.167, "formation_energy_eV_per_atom": -0.717, "structure_is_from": "Alexandria"}, {"formula": "BaPdGe3", "space_group": "I4mm", "share_of_atoms": 0.167, "formation_energy_eV_per_atom": -0.585, "structure_is_from": "the Materials Project"}], "energy_above_that_mixture_meV_per_atom": 91}, "structure": {"cell": {"a": 4.637, "c": 10.546}, "sites": [["Ba", "2g", 0, 0.5, 0.2437], ["Pd", "1a", 0, 0, 0], ["Au", "1c", 0.5, 0.5, 0.5], ["Au", "1d", 0, 0, 0.5], ["Au", "2g", 0, 0.5, 0.8689], ["Ge", "1b", 0.5, 0.5, 0], ["Ge", "2g", 0, 0.5, 0.623]], "relaxed_in": "r²SCAN", "before_relaxation": {"source": "a calculated one from the Alexandria database", "space_group": "P-4m2", "cell": {"a": 4.695, "c": 10.632}, "sites": [["Ba", "2g", 0, 0.5, 0.2431], ["Pd", "1a", 0, 0, 0], ["Au", "1c", 0.5, 0.5, 0.5], ["Au", "1d", 0, 0, 0.5], ["Au", "2g", 0, 0.5, 0.8668], ["Ge", "1b", 0.5, 0.5, 0], ["Ge", "2g", 0, 0.5, 0.621]]}}, "notes_on_the_results": {"notes": ["No lower state came from starting with parallel spins."]}, "run_times": {"relaxation_and_ground_state": ["The learned potential PET-MAD, first guess at the structure, which DFT may not use (10 atoms): 14 s on 4 vCPUs (Intel Xeon).", "Our DFT code, r²SCAN single point, 5 runs (10 atoms): from 9 s (144 k-points, light settings) to 48 s (384 k-points) on 4 vCPUs (Intel Xeon), summing to 2.4 min.", "Our DFT code, r²SCAN relaxation (10 atoms, 192 k-points, 5 steps): 17 s on 16 vCPUs (Intel Xeon).", "Our DFT code, r²SCAN single point with band energies (10 atoms, 196 k-points, bands at 121 k-points): 18 s on 16 vCPUs (Intel Xeon).", "Our DFT code, r²SCAN single point with density of states (10 atoms, 147 k-points, 1,176-point k-mesh for the density of states): 23 s on 16 vCPUs (Intel Xeon).", "Our DFT code, r²SCAN+SOC single point with density of states (10 atoms, 147 k-points, 1,176-point k-mesh for the density of states): 89 s on 16 vCPUs (Intel Xeon).", "Together these used 50 vCPU-minutes."]}}